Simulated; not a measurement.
{"formula": "PdSe2", "space_group": "P2_1/c", "property": "point defect", "of": {"defect": "interstitial H"}, "method": {"name": "r²SCAN+rVV10 supercell at one k-point, searched from several starting structures in PBEsol, corrected for its size, and set against HSE06's band edges", "program": "VASP 6.6.1, with our DFT code for the band edges and the permittivity, and pydefect 0.10.1 for the correction", "known_error": "Hydrogen's levels were 0.07 eV from measured ones on average in eight semiconductors; formation energies were 0.5 eV off for Schottky and Frenkel pairs, nearly all in halides, and a like calculation of neutral oxygen vacancies was 0.8 eV off."}, "notes": ["Charges from +1 to −1 were calculated, in a supercell of 48 atoms whose images lie 10.1 Å apart. There, at one mean-value k-point, away from Γ, VASP relaxed twelve defect structures with PBEsol, and then, with r²SCAN+rVV10, the best at each charge that the defect held. A relaxation stops, often at its first step in the second functional, once it is predicted to gain under 4 meV more in the first or 8 meV in the second, and that gain is counted. One that runs out of steps may have up to 50 meV left. The size correction (after Kumagai and Oba) uses a static permittivity of 9.0 to 18.1 by axis.", "H₂ is taken as no richer than at 1000 K and 1 bar, and all else is at 0 K.", "Only the nearest neighbours are listed, so longer bonds may be left out."], "caution": "The crystal's structure or ground state is in some doubt; see the notes after the results.", "structure": {"cell": {"a": 4.176, "b": 5.723, "c": 5.88, "beta": 110.62}, "sites": [["Pd", "2a", 0, 0, 0], ["Se", "4e", 0.191, 0.1098, 0.6658]], "relaxed_in": "r²SCAN+rVV10", "starting_structure": "a calculated one from the Alexandria database"}, "values": {"host_band_gap_eV": 1.04, "stable_charges": [1, -1], "further_charges_may_be_stable": true, "transition_levels": [{"charges": "+1/-1", "above_valence_band_eV": 0.66, "below_conduction_band_eV": 0.38}], "formation_energy_with_fermi_level_at_valence_band_top_eV": {"+1": 0.93, "0": 1.59, "-1": 2.25}, "formation_energy_with_fermi_level_in_mid_gap_eV": 1.45, "growth_for_these_energies": {"favours_the_defect": "most", "chemical_potentials_from_elements_at_0_K_eV": {"H": -0.71}, "in_equilibrium_with": ["H₂ gas at 1000 K and 1 bar"]}}, "ground_state": {"method": "r²SCAN+rVV10", "program": "our DFT code", "energy_above_hull_meV_per_atom": 10, "magnetic_order": "none"}, "notes_on_the_results": {"notes": ["Aligned by the mean electrostatic potential, HSE06's valence-band top lies 0.43 eV below r²SCAN+rVV10's, and its conduction-band bottom 0.19 eV above r²SCAN+rVV10's, whose gap is 0.42 eV with the supercell's settings. Unless it is said below, a deep level stays put while those edges move, so its depth changes by that edge's shift.", "The level (+1/−1) takes more than one electron at once, but there the charge 0 lies 0.01 eV higher, so near that a negative U isn't shown.", "At a charge of +1, it has 1 Se at 1.71 Å and 1 Pd at 1.73 Å. At a charge of −1, it has 1 Se at 1.51 Å.", "At a charge of −1 the defect can capture a hole from the valence-band top, which frees 0.65 eV. Its luminescence isn't settled, since with the atoms held the charge of 0 didn't stay on the defect, so these numbers are only for information. The atoms then rearrange, by 9.9 amu^½ Å in mass-weighted distance, and give 0.21 eV to phonons, so the emission peaks at 0.44 eV. An atom moves by 1.5 Å or more, so that distance is too long if a like site lies nearer. By the forces that set off that motion, the phonons' mean energy is 28 meV, and so the Huang–Rhys factor is 7.5. That makes the band 0.18 eV wide at half its height in the cold, and 0.26 eV at 300 K. The two states' parabolas cross 0.24 eV up, which is the classical barrier to capture without light. Any error in HSE06's gap passes into these energies. This capture is at the level (0/−1), 0.65 eV above the valence-band top and 0.38 eV below the conduction-band bottom. That isn't among the levels above, since the state at a charge of 0 misses being stable by 0.01 eV where it comes nearest. In that state, with one unpaired electron and 39% of the atoms' spin on one Se, it has 1 Se at 1.59 Å and 1 Pd at 1.84 Å.", "The remaining notes are on the crystal's structure and ground state.", "The crystal lies 10 meV per atom above another structure of this formula, one built by analogy with a form of PtSe₂, in space group P-3m1.", "In r²SCAN+rVV10, a gap as narrow as this crystal's is often half the real one, or less."]}, "run_times": {"this_property": ["Our DFT code, r²SCAN single point, 2 runs (6 atoms): 7 s (72 k-points) and 16 s (320 k-points) on 4 vCPUs (AMD EPYC).", "Our DFT code, r²SCAN single point with band energies (6 atoms, 162 k-points, bands at 277 k-points): 10 s on 16 vCPUs (AMD EPYC).", "Our DFT code, r²SCAN single point with band energies, 2 runs (6 atoms, 162 k-points): 10 s (bands at 15 k-points) and 12 s (bands at 44 k-points) on 4 vCPUs (AMD EPYC).", "Our DFT code, HSE06 single point with band energies (6 atoms, 126 k-points, bands at 8 k-points): 2.4 min on 16 vCPUs (Intel Xeon).", "Our DFT code, r²SCAN single point with band energies (6 atoms, 160 k-points, bands at 4 k-points): 16 s on 4 vCPUs (Intel Xeon).", "Our DFT code, r²SCAN DFPT Γ-point phonons, permittivity and Born charges with their ground state (6 atoms, 320 k-points, further k-points of its own for the field's response): 1.8 min on 16 vCPUs (Intel Xeon).", "pydefect, finite-size charge corrections, 13 runs: 1 to 3 s each on 4 vCPUs (AMD EPYC), summing to 28 s.", "Its runs, timed or not, include those on the perfect crystal, and any on an element, but not those behind its hull of competing phases."]}}